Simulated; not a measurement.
{"material": "amorphous SiO₂/largely crystalline HfO₂ with an oxide layer of 50% Al and 50% Ta", "family": "dipole layers between amorphous silica and largely crystalline hafnia", "design": {"dopant": "Ta", "codopant": "Al", "share": 50}, "added_cations_1e14_per_cm2": {"Al": 3.63, "Ta": 3.63}, "method": "Learned potentials made this structure. NEP89 quenched the two films, and PET-MAD relaxed them, and then, with every mass set to 25 u, melted the middle of the stack at 5000 K, held it at 3200 K for 4.5 ps, cooled it to 1400 K in 9 ps and then to 100 K, and relaxed it. r²SCAN at 500 eV (PAW, Γ point, dipole correction) then relaxed it for up to 12 steps, towards 0.12 eV/Å. Atoms tagged 0 stayed where the potentials put them, and those tagged 2 moved as one body. The undoped stacks' and crystalline oxides' values were calculated beforehand in the DFT code, with the same PAW files. A threshold shift is the vacuum step of a blank, which is the same stack with a layer of HfO₂, less this stack's.", "check_against_measurements": "This method missed its check: for six elements, differences between mean shifts were 0.32 V off, where 0.25 was allowed and predicting no change gives 0.44. That supports a large change's direction, and not its size. The other quantities are unchecked. Measured with Al alone, in other stacks: +40 mV for each 10¹⁴/cm² (Suarez-Segovia et al., IEEE Electron Device Letters), and +0.12 V for 0.56 nm of its oxide (Zheng et al., IEEE Transactions on Electron Devices, 2022).", "limits": "There is no silicon channel, gate metal or fixed charge, and the layer was put at the interface by hand. The potentials have no explicit long-range electrostatics. PET-MAD's energies favour large dipoles more than r²SCAN's do, so it probably exaggerates differences between layers. The slab's free faces can set its gap. The melt's height is fixed by an assumed volume for each oxide, which the added thickness mostly repeats.", "note": "This is one small glass. Its step scatters from glass to glass by 0.6 to 1.2 V, depending on the layer, so only the mean of many is a prediction. A state's shares are as the DFT code divides it among the atoms, and another division would give other shares.", "zero_of_the_shifts": "The blank only adds HfO₂ to HfO₂, which should shift nothing, yet its vacuum step lies 0.26 ± 0.05 V from that of the stack with no layer, for an unknown cause. So the zero of these shifts is unsure by about that much, and those from the blank were mostly more negative than the measured ones.", "threshold_shift_of_all_cells_V": {"mean": 0.101, "standard_error": 0.066, "cells": 125, "mean_from_the_stack_with_no_layer": 0.368}, "r2SCAN": {"vacuum_step_hafnia_less_silica_eV": -0.211, "slab_gap_eV": 3.296, "highest_filled_state_shares": {"O": 0.96, "Si": 0.0, "Hf": 0.04, "Ta": 0.0, "Al": 0.0}, "lowest_empty_state_shares": {"O": 0.35, "Si": 0.0, "Hf": 0.11, "Ta": 0.54, "Al": 0.01}, "threshold_shift_V": -0.673, "largest_force_left_eV_per_angstrom": 0.296, "dopants": {"Al": {"effective_coordination_number": 4.11, "oxygen_bond_angstrom": 1.779, "share_of_its_oxygens_on_Si": 0.29, "share_of_its_oxygens_on_Hf": 0.43}, "Ta": {"effective_coordination_number": 4.61, "oxygen_bond_angstrom": 1.922, "share_of_its_oxygens_on_Si": 0.17, "share_of_its_oxygens_on_Hf": 0.61}}, "Si_O_Si_bridges": 45, "oxygens_on_one_Si": 6, "O_O_bonds": 0}, "structure_from_the_learned_potentials": {"cell_angstrom": [10.5, 10.5, 29.0], "elements": "O Si O O O O Si O O O Si O O Si O O Si Si Si O O Si O O O Si Si O Si O O O Si O O Si Si O O Si O Si O Si O O O O Si Si O O Si O O Si O O Si O O O O O O O Si O O O Si O O O Hf O O O O O Hf O O Hf O O Hf O O O Hf O O O Hf O O O Hf O Hf O O O O O O O O O O O Hf O O Hf Hf Hf O O Hf O O Hf Hf Hf Hf Hf Hf Hf O O O Hf Hf Hf O O O O O O Hf O O Ta O O O O O O Al Al O O O O O O O Ta Ta Al Al Ta O O", "tags": "010010001011001101110100101100110100100110001000000100100001011101101111112212221112112212212112212111222112122222112122222121222111111121111212111111111111111111111111", "positions_angstrom": [[7.891, 5.193, 6.386], [9.237, 1.996, 10.661], [6.822, 0.282, 8.115], [1.609, 0.13, 8.066], [2.213, 1.169, 10.14], [0.536, 1.276, 5.944], [8.693, 3.921, 7.05], [8.406, 7.182, 8.087], [8.953, 9.762, 18.145], [0.491, 7.145, 7.979], [9.02, 4.785, 10.116], [7.851, 1.797, 9.882], [2.058, 3.404, 5.436], [9.74, 7.282, 9.025], [10.085, 5.931, 9.901], [6.886, 9.006, 10.151], [4.563, 2.6, 8.324], [2.5, 5.274, 11.566], [4.392, 2.933, 11.295], [7.612, 5.378, 10.64], [5.439, 8.671, 7.819], [9.431, 7.799, 12.041], [3.94, 5.146, 5.297], [1.858, 6.798, 5.706], [2.559, 5.508, 9.974], [4.308, 0.776, 5.995], [6.126, 5.011, 11.051], [10.388, 8.698, 13.003], [6.03, 9.64, 8.969], [7.02, 7.79, 5.913], [5.222, 8.332, 12.071], [2.951, 9.561, 11.533], [7.302, 1.797, 8.381], [9.671, 8.224, 10.393], [4.41, 7.724, 5.551], [0.564, 7.515, 6.383], [6.666, 9.037, 11.776], [9.622, 7.086, 5.755], [4.414, 2.258, 5.247], [3.496, 0.392, 10.757], [9.179, 1.187, 12.025], [1.221, 1.483, 8.868], [6.127, 2.892, 8.422], [3.434, 6.524, 6.033], [5.939, 3.404, 11.299], [3.928, 3.719, 7.37], [5.436, 10.142, 5.638], [4.317, 1.161, 7.587], [8.194, 6.815, 6.506], [3.628, 3.622, 5.781], [8.135, 2.38, 7.097], [2.948, 6.903, 12.221], [0.884, 2.815, 6.365], [3.536, 6.479, 7.643], [10.277, 1.525, 9.521], [1.424, 10.497, 6.444], [8.848, 4.271, 8.61], [2.868, 0.084, 5.708], [5.616, 8.594, 6.202], [9.492, 3.553, 11.042], [0.703, 9.109, 6.125], [5.786, 5.572, 12.559], [4.102, 1.458, 11.869], [4.756, 10.391, 9.815], [10.112, 3.799, 6.276], [3.922, 2.882, 9.75], [3.801, 6.264, 9.218], [1.507, 2.741, 7.881], [5.152, 5.562, 9.844], [6.724, 0.008, 12.476], [3.769, 8.185, 11.414], [3.811, 7.747, 9.875], [10.235, 0.829, 14.329], [2.354, 1.063, 15.492], [10.117, 0.638, 22.224], [8.37, 10.022, 21.937], [7.495, 2.249, 18.512], [6.618, 9.7, 23.749], [8.368, 7.298, 21.745], [8.365, 2.048, 21.737], [1.661, 1.909, 19.43], [3.14, 6.182, 20.108], [6.906, 4.887, 15.322], [4.866, 8.552, 23.326], [10.087, 5.709, 20.058], [8.853, 7.406, 16.017], [1.366, 8.554, 23.33], [1.366, 4.775, 21.939], [5.258, 3.908, 19.132], [4.866, 10.023, 21.934], [8.366, 3.299, 23.323], [2.078, 3.61, 16.131], [8.367, 4.773, 21.937], [8.314, 4.552, 17.632], [6.725, 8.846, 19.035], [3.118, 2.007, 23.693], [3.121, 7.258, 23.702], [0.573, 6.046, 17.271], [6.617, 5.887, 22.228], [1.596, 3.85, 19.213], [9.217, 1.175, 18.402], [6.356, 0.168, 19.715], [4.864, 4.774, 21.938], [6.613, 7.259, 23.697], [6.616, 2.007, 23.691], [10.341, 1.058, 20.021], [9.067, 2.04, 16.484], [4.863, 7.299, 21.742], [1.091, 6.375, 14.597], [4.864, 2.048, 21.737], [10.113, 2.006, 23.696], [1.366, 10.024, 21.936], [3.116, 0.638, 22.222], [1.363, 7.301, 21.747], [3.507, 2.028, 18.183], [8.282, 5.53, 19.275], [8.368, 8.551, 23.328], [7.413, 3.152, 16.449], [3.115, 9.7, 23.75], [1.363, 2.051, 21.74], [4.865, 3.299, 23.323], [10.118, 9.698, 23.753], [10.114, 7.256, 23.705], [1.4, 5.782, 19.247], [10.116, 5.889, 22.231], [10.028, 8.147, 17.524], [1.365, 3.301, 23.325], [6.618, 0.636, 22.222], [3.115, 5.889, 22.23], [2.973, 8.976, 19.152], [8.342, 7.407, 18.618], [5.66, 2.081, 16.851], [6.562, 6.053, 20.113], [0.371, 2.227, 15.581], [4.845, 5.826, 19.067], [5.496, 1.988, 18.943], [6.616, 4.447, 23.751], [4.846, 8.148, 19.138], [2.913, 0.291, 20.014], [3.156, 5.831, 17.579], [5.871, 7.196, 14.777], [10.116, 4.446, 23.753], [3.721, 2.334, 16.211], [3.114, 4.447, 23.753], [2.745, 8.85, 14.5], [6.98, 7.288, 16.258], [4.56, 3.663, 14.896], [8.316, 9.794, 14.644], [7.387, 2.201, 14.502], [0.652, 1.616, 17.674], [7.869, 8.164, 12.334], [3.498, 6.055, 14.852], [10.073, 9.528, 14.501], [0.05, 5.262, 13.535], [1.182, 8.014, 18.817], [6.541, 8.911, 17.085], [0.492, 9.226, 16.016], [9.52, 6.281, 12.592], [1.202, 4.865, 12.301], [6.051, 6.227, 17.485], [3.024, 9.575, 17.366], [8.099, 0.799, 13.572], [2.005, 5.468, 16.158], [2.241, 9.795, 15.83], [2.495, 7.286, 13.969], [5.353, 5.316, 14.373], [10.369, 3.905, 14.645], [3.597, 4.161, 12.008]]}, "structure_after_r2SCAN": {"cell_angstrom": [10.5, 10.5, 29.0], "elements": "O Si O O O O Si O O O Si O O Si O O Si Si Si O O Si O O O Si Si O Si O O O Si O O Si Si O O Si O Si O Si O O O O Si Si O O Si O O Si O O Si O O O O O O O Si O O O Si O O O Hf O O O O O Hf O O Hf O O Hf O O O Hf O O O Hf O O O Hf O Hf O O O O O O O O O O O Hf O O Hf Hf Hf O O Hf O O Hf Hf Hf Hf Hf Hf Hf O O O Hf Hf Hf O O O O O O Hf O O Ta O O O O O O Al Al O O O O O O O Ta Ta Al Al Ta O O", "tags": "010010001011001101110100101100110100100110001000000100100001011101101111112212221112112212212112212111222112122222112122222121222111111121111212111111111111111111111111", "positions_angstrom": [[7.891, 5.193, 6.386], [9.242, 1.988, 10.646], [6.822, 0.282, 8.115], [1.609, 0.13, 8.066], [2.221, 1.206, 10.133], [0.536, 1.276, 5.944], [8.693, 3.921, 7.05], [8.406, 7.182, 8.087], [9.238, 9.848, 18.218], [0.491, 7.145, 7.979], [9.023, 4.787, 10.117], [7.848, 1.801, 9.879], [2.058, 3.404, 5.436], [9.74, 7.282, 9.025], [10.091, 5.928, 9.883], [6.888, 8.976, 10.12], [4.563, 2.6, 8.324], [2.53, 5.284, 11.508], [4.417, 2.958, 11.295], [7.629, 5.397, 10.648], [5.439, 8.671, 7.819], [9.428, 7.823, 12.006], [3.94, 5.146, 5.297], [1.858, 6.798, 5.706], [2.602, 5.501, 9.918], [4.308, 0.776, 5.995], [6.14, 5.058, 11.08], [10.308, 8.763, 12.984], [6.03, 9.64, 8.969], [7.02, 7.79, 5.913], [5.205, 8.366, 12.025], [2.929, 9.578, 11.456], [7.302, 1.797, 8.381], [9.684, 8.243, 10.364], [4.41, 7.724, 5.551], [0.564, 7.515, 6.383], [6.673, 9.024, 11.746], [9.622, 7.086, 5.755], [4.414, 2.258, 5.247], [3.505, 0.421, 10.74], [9.228, 1.148, 11.983], [1.221, 1.483, 8.868], [6.127, 2.892, 8.422], [3.434, 6.524, 6.033], [5.955, 3.448, 11.309], [3.928, 3.719, 7.37], [5.436, 10.142, 5.638], [4.317, 1.161, 7.587], [8.194, 6.815, 6.506], [3.628, 3.622, 5.781], [8.135, 2.38, 7.097], [2.96, 6.925, 12.125], [0.884, 2.815, 6.365], [3.536, 6.479, 7.643], [10.266, 1.53, 9.485], [1.424, 10.497, 6.444], [8.848, 4.271, 8.61], [2.868, 0.084, 5.708], [5.616, 8.594, 6.202], [9.484, 3.546, 11.031], [0.703, 9.109, 6.125], [5.786, 5.653, 12.568], [4.125, 1.475, 11.854], [4.773, 10.411, 9.811], [10.112, 3.799, 6.276], [3.943, 2.894, 9.752], [3.836, 6.279, 9.202], [1.507, 2.741, 7.881], [5.188, 5.607, 9.852], [6.782, -0.011, 12.423], [3.769, 8.218, 11.34], [3.821, 7.779, 9.809], [10.12, 0.711, 14.328], [2.448, 1.298, 15.15], [10.417, 1.065, 21.855], [8.67, 10.448, 21.568], [7.684, 2.423, 18.341], [6.918, 10.126, 23.38], [8.668, 7.725, 21.376], [8.665, 2.475, 21.368], [1.842, 2.264, 19.122], [3.535, 6.377, 19.792], [7.239, 4.876, 14.993], [5.166, 8.979, 22.957], [10.327, 6.289, 19.659], [9.339, 7.849, 15.668], [1.666, 8.981, 22.961], [1.666, 5.202, 21.57], [5.771, 4.284, 18.773], [5.166, 10.449, 21.565], [8.666, 3.726, 22.954], [2.126, 3.738, 15.915], [8.667, 5.2, 21.568], [8.533, 4.667, 17.411], [7.038, 9.032, 18.965], [3.418, 2.434, 23.324], [3.421, 7.685, 23.333], [0.855, 6.354, 17.071], [6.917, 6.314, 21.859], [1.577, 4.17, 18.903], [9.378, 1.315, 18.216], [6.62, 0.391, 19.507], [5.164, 5.201, 21.569], [6.913, 7.686, 23.328], [6.916, 2.434, 23.322], [10.566, 1.41, 19.764], [9.186, 2.121, 16.325], [5.163, 7.726, 21.373], [1.246, 6.356, 14.397], [5.164, 2.475, 21.368], [10.413, 2.432, 23.327], [1.666, 10.45, 21.568], [3.416, 1.065, 21.853], [1.663, 7.728, 21.378], [3.681, 2.579, 18.005], [8.542, 5.736, 18.964], [8.668, 8.978, 22.959], [7.562, 3.249, 16.259], [3.415, 10.127, 23.381], [1.663, 2.477, 21.371], [5.165, 3.726, 22.954], [10.418, 10.125, 23.384], [10.414, 7.683, 23.336], [1.742, 6.092, 19.022], [10.416, 6.316, 21.862], [10.394, 8.313, 17.441], [1.665, 3.728, 22.956], [6.918, 1.063, 21.853], [3.415, 6.316, 21.861], [3.355, 9.416, 18.771], [8.496, 7.495, 17.964], [5.806, 2.161, 16.718], [6.872, 6.628, 19.678], [0.48, 2.247, 15.343], [5.164, 6.158, 18.584], [5.697, 2.299, 18.791], [6.916, 4.874, 23.382], [5.105, 8.438, 18.76], [3.266, 0.723, 19.666], [3.402, 5.921, 17.392], [6.305, 7.501, 14.533], [10.416, 4.873, 23.384], [3.879, 2.51, 16.046], [3.414, 4.874, 23.384], [2.814, 8.996, 14.266], [7.395, 7.912, 16.011], [4.709, 4.044, 15.092], [8.154, 9.712, 14.681], [7.427, 2.175, 14.383], [0.83, 1.745, 17.424], [7.85, 8.103, 12.268], [3.682, 6.366, 14.801], [9.962, 9.325, 14.612], [0.106, 5.266, 13.408], [1.661, 8.353, 18.532], [6.829, 9.355, 17.01], [0.732, 9.45, 15.965], [9.558, 6.308, 12.533], [1.194, 4.848, 12.137], [6.226, 6.594, 16.867], [3.39, 10.075, 16.998], [8.173, 0.749, 13.555], [2.231, 5.58, 15.972], [2.404, 10.051, 15.539], [2.583, 7.403, 13.849], [5.668, 5.645, 14.454], [10.369, 3.858, 14.412], [3.61, 4.176, 11.996]]}, "run_times": ["melt and quench of 2 cells with the learned potential PET-MAD, 64 runs (168 atoms): 2,241 to 5,120 s each on 4 vCPUs (AMD EPYC, Intel Xeon).", "r²SCAN relaxation, 128 runs (168 atoms): 85 to 1,260 s each on 16 vCPUs (AMD EPYC, Intel Xeon).", "HSE06 single point, 3 runs (168 atoms): 426 to 1,190 s each on 16 vCPUs (AMD EPYC, Intel Xeon)."]}